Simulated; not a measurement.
{"formula": "SrSnTeO6", "space_group": "P312", "property": "point defect", "of": {"defect": "Li on Sr's site"}, "method": {"name": "HSE06 supercell at one k-point, with the atoms held where r²SCAN left them after a search in PBEsol, and corrected for its size", "program": "VASP 6.6.1, with our DFT code for the band gap and the permittivities, and pydefect 0.10.1 for the correction", "known_error": "Only two deep acceptors' levels were checked, which were 0.06 and 0.13 eV deeper than measured; it binds localised holes less deeply than our study in r²SCAN, by up to 2 eV in the widest gaps."}, "notes": ["Charges from +3 to −1 were calculated, in a supercell of 72 atoms whose images lie 10.6 Å apart. There, at one mean-value k-point, away from Γ, VASP relaxed 16 defect structures with PBEsol, and then, with r²SCAN, the best at each charge that the defect held. A relaxation stops, often at its first step in the second functional, once it is predicted to gain under 4 meV more in the first or 8 meV in the second, and that gain is counted. One that runs out of steps may have up to 50 meV left. The size correction (after Kumagai and Oba) uses a static permittivity of 7.1 to 9.5 by axis.", "VASP then ran HSE06 on three of the defect's structures and on the perfect cell, with the atoms held. Those are the states that were stable in r²SCAN or might become so, and the hybrid hasn't tested any other charge. The valence-band top is the perfect cell's highest level, moved by r²SCAN's step from its k-point to the true top, and the gap of 4.6 eV is HSE06's by our DFT code. These values leave out spin–orbit coupling, which hardly changes the ground state's gap.", "This Li has no valence electron left to give once the defect's charge is −1, so at +1 the further holes are on the host's atoms. Only the nearest neighbours are listed, so longer bonds may be left out.", "The remaining notes are on the crystal's structure and ground state.", "The gap in r²SCAN is typically 20 to 30% too narrow, by our tests."], "caution": "Some of these results are doubtful; see the notes after them.", "structure": {"cell": {"a": 5.319, "c": 5.368}, "sites": [["Sr", "1a", 0, 0, 0], ["Sn", "1d", "1/3", "2/3", 0.5], ["Te", "1f", "2/3", "1/3", 0.5], ["O", "6l", 0.3847, 0.0186, 0.705]], "relaxed_in": "r²SCAN", "starting_structure": "a calculated one, made by putting other elements into a structure from the Materials Project or the Crystallography Open Database and relaxing it with the learned potential PET-OMat"}, "values": {"host_band_gap_eV": 4.59, "stable_charges": [1, 0, -1], "further_charges_may_be_stable": true, "transition_levels": [{"charges": "+1/0", "above_valence_band_eV": 0.65, "below_conduction_band_eV": 3.95}, {"charges": "0/-1", "above_valence_band_eV": 0.93, "below_conduction_band_eV": 3.66}]}, "ground_state": {"method": "r²SCAN", "program": "our DFT code", "energy_above_hull_meV_per_atom": 0, "magnetic_order": "none"}, "notes_on_the_results": {"notes": ["As the Fermi level rises through the gap, the defect's charge goes from +1 to 0, then −1. (+1/0) lies 0.65 eV above the valence-band top and 3.95 eV below the conduction-band bottom. (0/−1) lies 0.93 eV above the valence-band top and 3.66 eV below the conduction-band bottom.", "Counting from the valence-band top, the study from r²SCAN's energies, in the same gap, has (0/−1) at 1.43 eV. That study's energy at a charge of 0 isn't plain r²SCAN's, whose self-interaction tends to spread a carrier. The trapped hole's energy is taken from its orbital, as calculated in the same structure without that carrier.", "At a charge of −1, it has 3 O at 2.09 to 2.15 Å, where Sr had 6 O at 2.55 Å (of which 3 O are now 3.04 to 3.09 Å away), and lies 0.7 Å off the site. At a charge of 0, with one unpaired electron and 81% of the atoms' spin on one O, it has 3 O at 2.03 to 2.10 Å, where Sr had 6 O at 2.55 Å (of which 3 O are now 3.12 to 3.15 Å away), and lies 0.9 Å off the site. At a charge of +1, it has 3 O at 2.02 to 2.10 Å, where Sr had 6 O at 2.55 Å (of which 3 O are now 2.96 to 3.18 Å away), and lies 0.9 Å off the site, and one O atom has moved 1.2 Å off its site, and two O have formed a bond of 1.54 Å.", "At a charge of 0, HSE06 leaves a force of 0.8 eV/Å, net of any in the perfect cell, on an atom, so that state might gain up to some tenths of an eV by relaxing. With self-interaction taken out, the study in r²SCAN traps a hole 1.43 eV from the valence-band top, at a charge of 0. Methods can differ by half an eV or more on such a carrier, even on one structure.", "No starting structure put a second hole into the first one's distortion, so a state with two may lie lower than any here, which would deepen its level or add one.", "In the study in r²SCAN, the last hole at a charge of +1 is bound hardly more deeply, if at all, than one that traps itself in the perfect crystal, which gains 0.77 eV with its self-interaction avoided. So it may belong or pass to the host, and that charge may not be stable. HSE06 often makes so wide a gap too narrow, by a few tenths of an eV or, in the widest, by over 2 eV, so levels may lie further from one edge or both than is given, and one just inside the true gap may be missed."]}, "run_times": {"this_property": ["Our DFT code, r²SCAN single point (9 atoms, 81 k-points): 8 s on 4 vCPUs (AMD EPYC).", "Our DFT code, HSE06 single point with band energies (9 atoms, 4×4×4 k-mesh, bands at 1 k-point): 14 s on 16 vCPUs (Intel Xeon).", "Our DFT code, r²SCAN single point with band energies (9 atoms, 6×6×6 k-mesh, bands at 4 k-points): 16 s on 4 vCPUs (Intel Xeon Platinum 8259CL).", "Our DFT code, r²SCAN DFPT Γ-point phonons, permittivity and Born charges with their ground state (9 atoms, 81 k-points, further k-points of its own for the field's response): 53 s on 4 vCPUs (Intel Xeon 6975P-C).", "pydefect, finite-size charge corrections, 25 runs: 2 to 4 s each on 4 vCPUs (AMD EPYC), summing to 69 s.", "Its runs, timed or not, include those on the perfect crystal, and the semilocal search for the defect's structures."]}}